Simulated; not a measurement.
{"formula": "NaSbTeSe", "space_group": "R3m", "property": "refractive index and optical absorption", "method": {"name": "r²SCAN+rVV10 by independent particles, moved to HSE06's gap, without excitons, local fields, phonons or spin–orbit coupling", "program": "dft", "known_error": "In our tests on 54 crystals with direct gaps over 1.2 eV, it missed the refractive index measured below the gap by 3% on average, while Abbe numbers were about a quarter too high, and absorption near the edge was often only half the measured."}, "notes": ["If p, d or f levels of Sb and Te form a band edge, spin–orbit coupling mixes them, which can brighten a weak or forbidden transition, though not one that parity forbids.", "The onsets share the error of HSE06's gap. In our tests on 150 semiconductors to which it gave 1 to 4 eV, HSE06 missed the measured gap by 0.3 eV on average, and was up to about 1 eV too narrow in ionic ones.", "Coordinates of k are in the reciprocal axes of the conventional cell.", "The remaining notes are on the crystal's structure and ground state.", "Without spin–orbit coupling, a narrow gap in r²SCAN+rVV10 of a compound of Sb, Te, Hg or Tl can be too wide as well as too narrow.", "With spin–orbit coupling a gap in r²SCAN+rVV10 is usually too narrow, so it needn't be nearer the real one than the gap without."], "caution": "Some of these results are doubtful; see the notes after them.", "structure": {"cell": {"a": 4.241, "c": 21.702}, "sites": [["Na", "3a", 0, 0, 0], ["Sb", "3a", 0, 0, 0.485], ["Te", "3a", 0, 0, 0.2347], ["Se", "3a", 0, 0, 0.7445]], "relaxed_in": "r²SCAN+rVV10", "starting_structure": "a calculated one from the Alexandria database"}, "values": {"refractive_index_at_long_wavelengths": 3.66, "electronic_permittivity": 13.4, "refractive_index_at_589_nm": 4.73, "refractive_index_at_589_nm_by_polarisation": {"across c": 5.14, "along c": 3.78}, "birefringence_at_long_wavelengths": 0.494, "birefringence_at_589_nm": 1.36, "abbe_number": null, "onset_of_direct_absorption_at_1_per_μm_eV": 1.68, "onset_above_band_gap_eV": 0.39, "onset_of_direct_absorption_at_10_per_μm_eV": 1.81, "direct_absorption_at_589_nm_per_μm": 20, "efficiency_of_an_ideal_solar_cell_0.5_μm_thick_by_direct_absorption_percent": 21.3}, "ground_state": {"method": "r²SCAN+rVV10", "program": "dft", "energy_above_hull_meV_per_atom": 15, "magnetic_order": "none"}, "notes_on_the_results": {"notes": ["Every transition is moved up by 0.24 eV, which makes the least direct gap 1.62 eV, as in HSE06. The band gap in HSE06 is 1.30 eV, and without phonons nothing is absorbed between the two.", "The transition across r²SCAN+rVV10's least direct gap, at the zone-boundary point k = (0, 0, 1.5), is weak: its Kane energy 2|p|²/m is 0.74 eV, as a mean over polarisations (0.00 across c and 2.2 along c). The first transition at that point whose mean Kane energy is 1 eV or more lies 0.47 eV higher.", "The polarisations' onsets lie close together: their spread, from where one reaches 1 per μm to where all do, is 0.03 eV.", "Up to 9 eV, the mean ε₂, smoothed by 0.1 eV, has peaks of 26 at 3.1 eV and 4.2 at 7.7 eV.", "Light of 589 nm lies above the direct gap, so the index there is the real part of a complex one, which we haven't tested and which can change fast with the wavelength. The mean index rises by 0.2469 from 656 to 486 nm, for an Abbe number of 15.0, which doesn't count, since the crystal absorbs at or near those wavelengths.", "Sunlight (AM1.5G) offers 35.8 mA/cm² above the band gap of 1.30 eV, of which a film 500 nm thick on a mirror, with no reflection at its front, absorbs 23.3 by direct transitions. With only the radiative loss of a perfect absorber with that gap, a film's efficiency would be 21.3%. With so indirect a gap a real film also absorbs with a phonon's help, as silicon does, and could be far more efficient.", "Spin–orbit coupling, which is left out, narrows the least direct gap by 0.22 eV, and may move the onsets by as much."]}, "run_times": {"this_property": ["HSE06 single point with band energies (4 atoms, 196 k-points, bands at 4 k-points): 19 s on 16 vCPUs (AMD EPYC).", "r²SCAN+rVV10 single point with independent-particle optics (4 atoms, 196 k-points, 49 bands, k·p interpolation between the k-points): 17 s on 4 vCPUs (Intel Xeon).", "r²SCAN+rVV10 single point with independent-particle optics (4 atoms, 196 k-points, 1 k-point for the optics, 7 empty bands): 14 s on 4 vCPUs (Intel Xeon).", "Together these used 7.1 vCPU-minutes."]}}